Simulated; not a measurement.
{"step": "CoCl2* → CoCl* + Cl*", "face": "CoAl(110)", "about": "Part of a network of reactions for the thermal atomic layer deposition of CoAl on itself. The slab was cut from the crystal at rev-vdW-DF2's lattice (a = 2.839 Å), and is 6.2 Å thick, with its lowest 50% of atoms held and Al and Co outermost. It's the face that NiAl and RhAl have lowest in rev-vdW-DF2, and its surface energy is 5% above that of CoAl's own lowest, (210), at the middle of the film's range of chemical potentials. In rev-vdW-DF2's tests of this slab with Cl, CO and an adatom, a finer k-mesh than the energies' moved an energy of adsorption by up to 0.02 eV (0.8%), a wider cell (where the site was the same) by 0.006 eV (0.3%), and more held layers by 0.04 eV (1.9%), where the percentages are of those energies' mean size. The clean slab has no moment in rev-vdW-DF2, but r²SCAN+rVV10 has a magnetic state that is 41 meV an atom lower, which isn't used.", "method": "Plane-wave PAW DFT in our DFT code. rev-vdW-DF2 made the structures and vibrations, from starts that learned potentials proposed, and r²SCAN+rVV10, optB88-vdW and RPBE are single points on those structures. optB88-vdW is close kin to rev-vdW-DF2, so their agreement shows little, and RPBE has no dispersion, so it binds large fragments too weakly. A star marks what is adsorbed. Each fragment is alone in its cell on a clean face, where a film that grows is crowded and rough. Energies are electronic, with no zero-point energy unless they say so. The slab is Al32Co32, with its lowest 32 atoms held, in a cell of 0.91 nm² by 22.5 Å, with a dipole correction. Its k-mesh is 2×2 shifted for structures and 3×3 shifted for energies, which are extrapolated from a Gaussian smearing of 0.2 eV. Each energy had a search for lower electronic states. rev-vdW-DF2's also tested for a magnet, and the other methods have spin only where it found one. Wavenumbers are with the slab held still, so by the reduced mass the stretch of a bond to one of its atoms is too low, by up to about half where that atom is much the lighter. Reactants and products are each at their lowest found, and apart, from runs that aren't among those timed here. For a metal complex that any cycle doses, a whole silane, H2, O2, O3 and N2O, that is only among the forms in which it lands from the gas. Free molecules and solids were relaxed in rev-vdW-DF2 too, in cells and meshes of their own, and each method has one cutoff for them and the slab. Atoms count as bonded within 1.22 times the sum of their covalent radii plus 0.1 Å, and hollows of different stacking aren't told apart.", "search": "The learned potential PET-MAD began 18 scans and 40 guesses with the bonds half made, and refined the lowest, which it also tried at 24 other places. Another learned potential climbed from 32 copies of the lowest tops. DFT tried 4 of the lowest paths, and a lower one may exist. Moves between sites and conformers are taken to be faster than the step. One calculator jumped between all these structures, which is the likely cause of any warning on its trajectory's energy.", "known_errors": ["Against 15 barriers of small molecules on Ru, Rh, Ir and NiAl, derived from measurements (three are those of functionals that match molecular beams, one of them RPBE), the mean absolute error was 0.41 eV (46% of the mean size) in rev-vdW-DF2, 0.50 (55%) in r²SCAN+rVV10, 0.35 (39%) in optB88-vdW and 0.16 (18%) in RPBE. On average rev-vdW-DF2 put the 7 from the gas 0.56 eV (77%) too low, the 5 splittings on the surface 0.29 eV (31%) too low and the 3 recombinations 0.28 eV (22%) too high. In rev-vdW-DF2, 29 differences between them of over 0.2 eV (0.87 on average) were 58% off, and 86% had the right sign. So rev-vdW-DF2 missed our pass mark (0.2 eV and 25%, with differences under 50% off and 85% right in sign). RPBE met it. Trends between faces are barely tested. No measured case had a halogen, a precursor or a large ligand, or was on Mo or a silicide.", "In all 26 whole reactions that were checked against tabulated enthalpies (of metal halides, carbonyls and RuO₄), all four methods put the way from the gaseous precursor to the film too far uphill, by a mean 1.6 to 1.9 eV a molecule (47% to 57% of the mean size). Their spread doesn't show this error, and how it's shared among the steps is unknown.", "A random 162 steps were searched again on PET-MAD alone, about three times as hard and from another seed. In rev-vdW-DF2 its top was over 0.1 eV lower (about 14% of a typical barrier) in 24, and that much higher in 11. Only 10 of the lower ones were converged saddles that lead to the products, and those were at most 0.5 eV lower.", "As a test of the program alone, VASP made r²SCAN+rVV10 single points on the same structures for 1099 steps of smaller fragments without spin. Its barriers differed from our DFT code's by a mean 0.004 eV (0.6% of their mean size), and by at most 0.03."], "outcome": "In DFT a rough band between a minimum of the reactants and one of the products showed no saddle above both, so the top is the highest minimum on it.", "top_above_the_reactants_eV": {"rev-vdW-DF2": 0.06, "optB88-vdW": 0.02, "RPBE": -0.19}, "top_above_the_free_molecule_eV": {"rev-vdW-DF2": -2.99, "optB88-vdW": -2.92, "RPBE": -1.96, "range": "1.03 eV, 39% of their mean size (0.07 eV without RPBE)", "signs": "agree"}, "reaction_energy_eV": {"rev-vdW-DF2": -0.54, "optB88-vdW": -0.54, "RPBE": -0.81, "signs": "agree"}, "rates": {"about": "By transition-state theory, at kT/h over the highest in free energy of the top and the two sides, with no tunnelling, diffusion or count of equivalent paths. Where two fragments meet, a constant is per site, and is to be multiplied by both coverages. The adsorbate's atoms vibrate harmonically on a rigid slab, with imaginary modes and those under 50 cm⁻¹ raised to that, which understates the entropy of what is loosely bound.", "°C": [200, 300, 400], "forward": {"rev-vdW-DF2_zero_point_change_to_the_top_eV": -0.01, "rev-vdW-DF2_prefactor_over_the_top_at_300_°C_per_s": "7.6e+13", "log10_rate_constant_per_s": {"rev-vdW-DF2": [13.0, 13.1, 13.1], "r²SCAN+rVV10": [11.3, 11.8, 12.2], "optB88-vdW": [13.0, 13.1, 13.1], "RPBE": [13.0, 13.1, 13.1], "range": [1.7, 1.3, 0.9], "range_without_RPBE": [1.7, 1.3, 0.9]}}, "backward": {"rev-vdW-DF2_zero_point_change_to_the_top_eV": -0.01, "rev-vdW-DF2_prefactor_over_the_top_at_300_°C_per_s": "4.0e+13", "log10_rate_constant_per_s": {"rev-vdW-DF2": [7.0, 8.0, 8.8], "r²SCAN+rVV10": [6.5, 7.8, 8.7], "optB88-vdW": [6.9, 8.0, 8.8], "RPBE": [4.1, 5.6, 6.8], "range": [2.9, 2.4, 2.0], "range_without_RPBE": [0.5, 0.2, 0.1]}}, "from_the_gas": {"about": "Of an ideal gas that is trapped at every collision, and then either leaves or takes this step, on 15 sites a nm².", "collisions_per_site_and_s_at_10_Pa": [7100.0, 6400.0, 5900.0], "log10_chance_per_collision": {"rev-vdW-DF2": [0.0, 0.0, 0.0], "optB88-vdW": [0.0, 0.0, 0.0], "RPBE": [0.0, 0.0, 0.0], "range": [0.0, 0.0, 0.0], "range_without_RPBE": [0.0, 0.0, 0.0]}}}, "in_rev-vdW-DF2": {"apart": {"CoCl2*": "Co to 2 Al and 2 Co; Cl to 1 Co (×2)", "CoCl*": "Co to 2 Al and 2 Co", "Cl*": "Cl to 1 Al and 2 Co"}, "along_the_path": {"before": {"eV_against_the_top_on_the_structures_mesh": 0.0, "parting_Co1–Cl2_Å": 2.33, "bonded": "Co to 2 Al and 2 Co; Cl to 1 Co"}, "top": {"eV_against_the_top_on_the_structures_mesh": 0.0, "parting_Co1–Cl2_Å": 2.33, "bonded": "Co to 2 Al and 2 Co; Cl to 1 Co"}, "after": {"eV_against_the_top_on_the_structures_mesh": -0.31, "parting_Co1–Cl2_Å": 3.23, "bonded": "Co to 2 Al and 2 Co; Cl to 1 Al and 2 Co"}}, "at_the_top": {"bonds_to_the_slab_Å": {"Co1–Co(s)": [2.24, 2.46], "Co1–Al(s)": [2.64, 2.65], "Cl2–Co(s)": [2.26]}, "own_bonds_Å": {"Co1–Cl2": 2.33, "Co1–Cl3": 2.09}, "bader_charge_e": -0.79, "bader_charges_e": {"Co1": 0.23, "Cl2": -0.53, "Cl3": -0.5}, "work_function_eV": {"clean": 5.0, "with_it": 5.62}, "d_band_centre_of_the_bonded_atoms_when_clean_eV": -0.72, "moment_of_the_cell_μB": 2.9, "largest_move_of_a_slab_atom_Å": 0.12, "wavenumbers_cm-1": "24 27 30 77 113 159 185 246 401", "structure_Å": "Co1 0.00 0.00 1.69; Cl2 1.32 1.88 2.09; Cl3 -0.85 -1.14 3.23; Al(s) -1.54 1.35 0.03; Al(s) 1.80 -1.01 0.03; Co(s) 0.99 1.38 -0.09; Co(s) -0.69 -0.99 -0.20"}}, "notes": ["Another path has a saddle in rev-vdW-DF2, at +0.20 eV from this top.", "In RPBE the top lies below the reactants or the products, so the barrier is only the rise to the higher of those."], "doubts": ["Some of these results are doubtful; see the notes after them."], "notes_on_the_results": {"doubts": ["CoCl2* has a moment, but r²SCAN+rVV10 would make the whole slab a magnet. So that method ran without spin, and its energy includes rev-vdW-DF2's change with spin, of -0.02 eV.", "CoCl* has a moment, but r²SCAN+rVV10 would make the whole slab a magnet. So that method ran without spin, and its energy includes rev-vdW-DF2's change with spin, of -0.49 eV.", "CoCl* had the program's warning on its electronic state: lower energy magnetic state.", "The top has a moment, but r²SCAN+rVV10 would make the whole slab a magnet. So that method ran without spin, and its energy includes rev-vdW-DF2's change with spin, of -0.46 eV.", "On PET-MAD the molecule broke as it landed in 13 of 112 tries, so it probably also has a faster way to split than this one."]}, "run_times": ["a search for a fragment's poses with the learned potential PET-MAD (67 atoms): 398 s on 16 vCPUs (Intel Xeon).", "a search for a step's saddles with the learned potential PET-MAD (67 atoms): 586 s on 16 vCPUs (AMD EPYC).", "rev-vdW-DF2 search for a saddle and its ends in our DFT code, with the learned potential PET-MAD choosing the steps, 2 runs (67 atoms): 848 to 3,009 s each on 16 vCPUs (AMD EPYC).", "rev-vdW-DF2 relaxation of a slab in our DFT code (64 atoms): 17 s on 16 vCPUs (AMD EPYC).", "rev-vdW-DF2 single point on a slab in our DFT code, with a search for lower electronic states, 4 runs (64 to 67 atoms): 11 to 382 s each on 16 vCPUs (AMD EPYC).", "r²SCAN+rVV10 single point on a slab in our DFT code, with a search for lower electronic states, 2 runs (64 to 67 atoms): 62 to 123 s each on 16 vCPUs (AMD EPYC).", "optB88-vdW single point on a slab in our DFT code, with a search for lower electronic states, 2 runs (64 to 67 atoms): 23 to 317 s each on 16 vCPUs (AMD EPYC).", "RPBE single point on a slab in our DFT code, with a search for lower electronic states, 2 runs (64 to 67 atoms): 15 to 475 s each on 16 vCPUs (AMD EPYC).", "searches for saddles and their ends with a learned potential, and not DFT (67 atoms): 24 s on one shared H100.", "rev-vdW-DF2 force constants of an adsorbate by finite differences in our DFT code (67 atoms): 361 s on 16 vCPUs (AMD EPYC)."]}